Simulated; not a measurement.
{"formula": "AgCoTeO6", "space_group": "Cc", "property": "band gap", "method": {"name": "HSE06, without phonons or spin–orbit coupling, but for the values that name the coupling", "program": "dft", "known_error": "In our tests on 44 magnetic insulators of 3d metals, HSE06 missed the measured gap, mostly an edge of absorption, by 0.7 eV on average, and was usually too wide."}, "notes": ["HSE06's band edges were sought on its k-mesh, at points where the ground state's bands lie at or near their edges, and where its own levels pointed to a narrower gap. So a place that symmetry doesn't fix is usually taken from those bands, and is only rough.", "HSE06 can hold up moments and open a false gap in a compound that is really a metal, as many with one d electron or a mixed valence are.", "That is with the moments along c, and is only an estimate, since a magnet's band edges may be other states in the two methods.", "Coordinates of k are in the reciprocal axes of the conventional cell.", "The remaining notes are on the crystal's structure and ground state.", "r²SCAN+U can choose the wrong magnetic order, or give one to a crystal that really has none.", "With a U, an order of the d orbitals can distort a crystal far more than it really does."], "caution": "The crystal's structure or ground state is in some doubt; see the notes after the results.", "structure": {"cell": {"a": 4.976, "b": 8.765, "c": 9.585, "beta": 93.01}, "sites": [["Ag", "4a", 0, 0.0004, 0], ["Co", "4a", 0.0009, 0.3586, 0.2502], ["Te", "4a", 0.0005, 0.3043, 0.7495], ["O", "4a", 0.1445, 0.4757, 0.8567], ["O", "4a", 0.1844, 0.2194, 0.3566], ["O", "4a", 0.199, 0.1578, 0.8647], ["O", "4a", 0.3015, 0.3449, 0.1366], ["O", "4a", 0.3134, 0.2771, 0.641], ["O", "4a", 0.3555, 0.025, 0.142]], "relaxed_in": "r²SCAN+U (U = 2.3 eV on Co)", "starting_structure": "a calculated one from the Alexandria database"}, "values": {"band_gap_eV": 1.68, "gap_type": "indirect", "valence_top_at": "near k = (0.34, 0.95, −0.49)", "conduction_bottom_at": "zone-boundary point k = (0, 1, 0.5)", "least_direct_gap_eV": 1.74, "least_direct_gap_at": "near k = (0.26, 0.71, −0.29)", "band_gap_with_spin_orbit_eV": 1.66, "sizes_of_the_largest_moments_within_atomic_spheres_μB": {"Co": 0.89, "Ag": 0.55, "O": 0.11}}, "ground_state": {"method": "r²SCAN+U", "program": "dft", "energy_above_hull_meV_per_atom": 58, "band_gap_eV": 0.43, "band_gap_with_spin_orbit_eV": 0.41, "magnetic_order": "antiferromagnetic"}, "notes_on_the_results": {"notes": ["The gap with spin–orbit coupling is HSE06's, less the 0.02 eV that the coupling takes from the gap in r²SCAN+U on this structure.", "The remaining notes are on the crystal's structure and ground state.", "The crystal's structure is within 0.1 Å of space group C2/c.", "The crystal's relaxation began in space group P-31c with 18 atoms in the primitive cell, and didn't keep that symmetry.", "Against the structure on which the magnetic orders were first compared, the lowest one's relaxation strains the crystal by up to 2.9% and shifts atoms by up to 0.34 Å."]}, "run_times": {"this_property": ["HSE06 single point with band energies (18 atoms, 45 k-points, bands at 10 k-points, spin-polarised): 2.4 min on 16 vCPUs (AMD EPYC)."]}}